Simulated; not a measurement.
{"formula": "MgAlVO4", "space_group": "Imma", "property": "refractive index and optical absorption", "method": {"name": "r²SCAN+U by independent particles, moved to HSE06's gap, without excitons, local fields, phonons or spin–orbit coupling", "program": "dft", "known_error": "We have no test on magnets, and in our tests on 54 other crystals with direct gaps over 1.2 eV, it missed the refractive index measured below the gap by 3% on average."}, "notes": ["In a magnet one shift for all transitions is crude, and those within an ion's own shell, which colour many such crystals, are missing.", "The onsets share the error of HSE06's gap. In our tests on seven magnetic oxides of Ti or V, HSE06's gap was 0.9 to 2.2 eV wider than the measured one.", "The remaining notes are on the crystal's structure and ground state.", "In our tests on oxides, the gap in r²SCAN with a U missed measured ones by 0.5 eV on average, and was about as often too wide as too narrow.", "r²SCAN+U can choose the wrong magnetic order, or give one to a crystal that really has none."], "caution": "Some of these results are doubtful; see the notes after them.", "values": {"refractive_index_at_long_wavelengths": 1.86, "electronic_permittivity": 3.46, "refractive_index_at_589_nm": 1.89, "refractive_index_at_589_nm_by_polarisation": {"along a": 1.85, "along b": 1.9, "along c": 1.93}, "birefringence_at_long_wavelengths": 0.076, "birefringence_at_589_nm": 0.086, "abbe_number": 35, "onset_of_direct_absorption_at_1_per_μm_eV": 3.21, "onset_above_band_gap_eV": 0.21, "onset_of_direct_absorption_at_10_per_μm_eV": 5.39, "direct_absorption_at_589_nm_per_μm": 0, "efficiency_of_an_ideal_solar_cell_0.5_μm_thick_by_direct_absorption_percent": 1.7}, "structure": {"cell": {"a": 5.832, "b": 5.8, "c": 8.196}, "sites": [["Mg", "4c", 0.25, 0.25, 0.25], ["Al", "4e", 0, 0.25, 0.6307], ["V", "4a", 0, 0, 0], ["O", "8h", 0, 0.0009, 0.2417], ["O", "8i", 0.2488, 0.25, 0.9982]], "relaxed_in": "r²SCAN+U (U = 1 eV on V)", "starting_structure": "a calculated one from the Alexandria database"}, "ground_state": {"method": "r²SCAN+U", "program": "dft", "energy_above_hull_meV_per_atom": 27, "magnetic_order": "antiferromagnetic"}, "notes_on_the_results": {"notes": ["Every transition is moved up by 1.58 eV, which makes the least direct gap 3.16 eV, as in HSE06. The band gap in HSE06 is 3.00 eV, and without phonons nothing is absorbed between the two.", "The transition across r²SCAN+U's least direct gap is forbidden or nearly so: its Kane energy 2|p|²/m is under 0.01 eV. No transition at that point up to 3.0 eV higher has a mean Kane energy of 1 eV.", "Some polarisation reaches 1 per μm at 3.19 eV, and each has done so by 4.47 eV. But they don't all reach it at once until 5.33 eV. By axis, it is first reached at 3.24 eV along a, 3.24 eV along b and 3.19 eV along c.", "Up to 10 eV, the mean ε₂, smoothed, has peaks of 0.22 at 3.3 eV, 2.7 at 5.8 eV, 1.1 at 7.0 eV and 4.5 at 9.6 eV.", "Sunlight (AM1.5G) offers 1.9 mA/cm² above the band gap of 3.00 eV, of which a film 500 nm thick on a mirror, with no reflection at its front, absorbs 0.7 by direct transitions. With only the radiative loss of a perfect absorber with that gap, a film's efficiency would be 1.7%.", "The order of its spins splits polarisations that the given structure makes alike, so the spread of the onsets is unsure, and the birefringence may owe something to that order."]}, "run_times": {"this_property": ["HSE06 single point with band energies (28 atoms, 24 k-points, bands at 4 k-points, spin-polarised): 71 s on 16 vCPUs (AMD EPYC).", "r²SCAN+U single point with independent-particle optics, 2 runs (28 atoms, 160 k-points, spin-polarised): 74 s (1 k-point for the optics, 57 empty bands) and 18 min (88 empty bands) on 16 vCPUs (AMD EPYC).", "Together these used 5.4 vCPU-hours."]}}